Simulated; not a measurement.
{"formula": "CaZnOS", "space_group": "P6_3mc", "property": "Seebeck coefficient against doping and temperature", "of": {"carriers": "electrons"}, "method": {"name": "Boltzmann equation at a constant relaxation time, on r²SCAN's bands with spin–orbit coupling", "program": "The DFT code and BoltzTraP2 26.3.1", "known_error": "In our only tests with gaps over 1 eV in r²SCAN, on three oxides and TiCoSb, whose gaps reach 2.2 eV, it fell short of all 14 measured coefficients, typically by a third. Our checks add no k-points between the lines that a note describes, so a value can occasionally be off by several times what they show, above all where many bands cross near an edge, as in a supercell."}, "notes": ["Each mass is that of one parabolic band with as many electrons and the same conductivity or Seebeck coefficient.", "The values without an axis are for grains of all orientations side by side.", "While one sign of carrier conducts, the coefficient depends on how the relaxation time changes with energy, and not on its length. The second set of values has scattering in proportion to the density of states, which in doped crystals missed measurements by more, nearly always falling short, and sometimes had the wrong sign.", "The highest power factor is sought among the dopings of 10¹⁷ to 10²¹ per cm³ that give the coefficient the carriers' own sign, and leave the Fermi level within 0.5 eV of the gap.", "Doping only moves the Fermi level in the static crystal's bands, which is crude at 10²¹ per cm³. Phonon drag and polarons are left out, and whether the crystal can be so doped or so heated isn't calculated.", "The remaining notes are on the crystal's structure and ground state.", "The gap in r²SCAN is typically 20 to 30% too narrow, by our tests."], "caution": "Some of these results are doubtful; see the notes after them.", "values": {"net_doping_per_cm3": [1e+18, 1e+19, 1e+20, 1e+21], "seebeck_coefficient_microvolt_per_K": {"300 K": [-334, -152, -42, null], "600 K": [-425, -233, -82, null], "900 K": [-480, -285, -118, null]}, "seebeck_coefficient_with_scattering_by_density_of_states_microvolt_per_K": {"300 K": [-287, -113, -21, null], "600 K": [-374, -184, -44, null], "900 K": [-424, -231, -68, null]}, "seebeck_coefficient_by_axis_microvolt_per_K": {"a": {"300 K": [-334, -152, -42, null], "600 K": [-425, -233, -83, null], "900 K": [-481, -286, -120, null]}, "c": {"300 K": [-334, -152, -42, null], "600 K": [-424, -232, -80, null], "900 K": [-478, -283, -113, null]}}, "conductivity_over_relaxation_time_1e18_per_ohm_m_s": {"300 K": [0.096, 0.94, 8.2, null], "600 K": [0.091, 0.9, 8.0, null], "900 K": [0.086, 0.85, 7.7, null]}, "conductivity_over_relaxation_time_by_axis_1e18_per_ohm_m_s": {"a": {"300 K": [0.11, 1.0, 9.1, null], "600 K": [0.1, 0.99, 8.9, null], "900 K": [0.095, 0.94, 8.6, null]}, "c": {"300 K": [0.076, 0.74, 6.4, null], "600 K": [0.072, 0.71, 6.2, null], "900 K": [0.067, 0.67, 5.9, null]}}, "fermi_level_above_the_conduction_band_bottom_eV": {"300 K": [-0.03, 0.05, 0.25, null], "600 K": [-0.12, 0.01, 0.24, null], "900 K": [-0.24, -0.05, 0.22, null]}, "conductivity_mass_in_electron_masses": {"300 K": [0.29, 0.3, 0.34, null], "600 K": [0.31, 0.31, 0.35, null], "900 K": [0.33, 0.33, 0.37, null]}, "seebeck_mass_in_electron_masses": {"300 K": [0.29, 0.29, 0.31, null], "600 K": [0.29, 0.29, 0.31, null], "900 K": [0.3, 0.3, 0.32, null]}, "highest_power_factor_over_relaxation_time_1e10_W_per_m_K2_s": {"300 K": 2.2, "600 K": 6.0, "900 K": 11}, "doping_at_that_power_factor_per_cm3": {"300 K": 1e+19, "600 K": 4e+19, "900 K": 8e+19}, "seebeck_coefficient_at_that_power_factor_microvolt_per_K": {"300 K": -134, "600 K": -138, "900 K": -134}, "gap_of_these_bands_eV": 3.37}, "structure": {"cell": {"a": 3.75, "c": 11.333}, "sites": [["Ca", "2b", "1/3", "2/3", 0], ["Zn", "2a", 0, 0, 0.229], ["O", "2a", 0, 0, 0.0616], ["S", "2b", "1/3", "2/3", 0.3107]], "relaxed_in": "r²SCAN", "starting_structure": "a calculated one from the Materials Project"}, "ground_state": {"method": "r²SCAN", "program": "dft", "energy_above_hull_meV_per_atom": 5, "magnetic_order": "none"}, "notes_on_the_results": {"notes": ["The bands have a gap of 3.37 eV, against a gap of 3.39 eV without spin–orbit coupling.", "Within 0.3 eV of their bottom, the conduction bands have minima at Γ (one valley).", "The sums count the calculated bands' states within 1.2 eV of the band edges, with BoltzTraP2's limit on the Fermi function's argument (fd._FD_XMAX) set to 60. For the second set, our script finds the mean squared velocity at each energy in bins of 0.005 meV, on up to eight randomly shifted k-meshes.", "BoltzTraP2 interpolated the bands from 126 k-points that symmetry leaves distinct, and misses further points near the edges by about 2 meV. The crystal's lattice planes lie up to 11.3 Å apart, so each k-point near a band edge was put on a line of 16 across the zone, at right angles to those planes. As a check, the sums were repeated with lines of half as many, and with a Fourier series that is smoother from one line to the next, each time with other random shifts. That changes the given tables of Seebeck coefficients and conductivities by 2% or less, with a coefficient's size taken as at least 86 μV/K and at most 500.", "A null Seebeck coefficient at one doping is where the Fermi level would lie over 0.5 eV beyond the gap, which wasn't calculated."]}, "run_times": {"this_property": ["r²SCAN+SOC single point with band energies, 2 runs (8 atoms, 72 k-points): 11 s (bands at 27 k-points) and 18 s (bands at 42 k-points) on 16 vCPUs (AMD EPYC).", "r²SCAN+SOC single point with band energies, 2 runs (8 atoms, 72 k-points): 18 s (bands at 6 k-points) and 1.9 min (bands at 77 k-points) on 4 vCPUs.", "BoltzTraP2, band interpolation and Boltzmann transport, 3 runs (8 atoms, 16 bands): from 29 s to 32 s (both of those: 126 irreducible k-points) on 4 vCPUs (AMD EPYC), summing to 91 s.", "BoltzTraP2, band interpolation and search for valleys (8 atoms, 16 bands, 55 irreducible k-points): 3 s on 4 vCPUs (Intel Xeon).", "Together these used 23 vCPU-minutes."]}}